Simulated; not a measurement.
{"material": "amorphous SiO₂/largely crystalline HfO₂ with an oxide layer of 50% Ac and 50% Tl, at 3.6×10¹⁴ cations/cm²", "family": "thinner and thicker dipole layers between amorphous silica and largely crystalline hafnia", "design": {"dopant": "Ac", "codopant": "Tl", "share": 50, "cations": 4}, "added_cations_1e14_per_cm2": {"Ac": 1.81, "Tl": 1.81}, "method": "Learned potentials made this structure. NEP89 quenched the two films, and PET-MAD relaxed them, and then, with every mass set to 25 u, melted the middle of the stack at 5000 K, held it at 3200 K for 4.5 ps, cooled it to 1400 K in 9 ps and then to 100 K, and relaxed it. r²SCAN at 500 eV (PAW, Γ point, dipole correction) then relaxed it for up to 12 steps, towards 0.12 eV/Å. Atoms tagged 0 stayed where the potentials put them, and those tagged 2 moved as one body. The undoped stacks' and crystalline oxides' values were calculated beforehand in the DFT code, with the same PAW files. A threshold shift is the vacuum step of a blank, which is the same stack with a layer of HfO₂, less this stack's. The blank's layer has as many cations as this one. What HSE06 adds to the blank is taken from a blank with eight. No cell was tested for whether bonds still join the silica to the hafnia.", "check_against_measurements": "At this dose the method failed its check. With La, Al and Y, mean shifts from the blank were 0.165 V off, where predicting no shift gives 0.166, though the three came out in the measured order. From the stack with no layer, which wasn't the check's zero, they were 0.05 V off. The measured values were interpolated or scaled from other doses, and the other elements and quantities are unchecked at this one. No measured shift was compared for Ac. No measured shift was compared for Tl.", "limits": "There is no silicon channel, gate metal or fixed charge, and the layer was put at the interface by hand. The potentials have no explicit long-range electrostatics. PET-MAD's energies favour large dipoles more than r²SCAN's do, so it probably exaggerates differences between layers. The slab's free faces can set its gap. The melt's height is fixed by an assumed volume for each oxide, which the added thickness mostly repeats.", "note": "This is one small glass. Its step scatters from glass to glass by 0.6 to 1.2 V, depending on the layer, so only the mean of many is a prediction. A state's shares are as the DFT code divides it among the atoms, and another division would give other shares.", "zero_of_the_shifts": "The blank only adds HfO₂ to HfO₂, which should shift nothing, yet its vacuum step lies 0.21 ± 0.05 V from that of the stack with no layer, for an unknown cause. So the zero of these shifts is unsure by about that much, and those from the blank were mostly more negative than the measured ones.", "threshold_shift_of_all_cells_V": {"mean": -0.551, "standard_error": 0.073, "cells": 127, "mean_from_the_stack_with_no_layer": -0.332}, "r2SCAN": {"vacuum_step_hafnia_less_silica_eV": -0.576, "slab_gap_eV": 3.957, "highest_filled_state_shares": {"O": 0.77, "Si": 0.01, "Hf": 0.01, "Tl": 0.07, "Ac": 0.13}, "lowest_empty_state_shares": {"O": 0.38, "Si": 0.01, "Hf": 0.16, "Tl": 0.39, "Ac": 0.07}, "threshold_shift_V": -0.672, "largest_force_left_eV_per_angstrom": 0.062, "dopants": {"Ac": {"effective_coordination_number": 3.73, "oxygen_bond_angstrom": 2.363, "share_of_its_oxygens_on_Si": 0.44, "share_of_its_oxygens_on_Hf": 0.67}, "Tl": {"effective_coordination_number": 3.43, "oxygen_bond_angstrom": 2.629, "share_of_its_oxygens_on_Si": 0.62, "share_of_its_oxygens_on_Hf": 0.5}}, "Si_O_Si_bridges": 44, "oxygens_on_one_Si": 8, "O_O_bonds": 0}, "structure_from_the_learned_potentials": {"cell_angstrom": [10.5, 10.5, 28.0], "elements": "O O O O O O O O O O Si O O Si O Si O Si Si Si O O Si O Si Si O O O O O O O O O Si Si Si Si O O O O Si Si Si Si O O O O O O Si O Si Si Si O Si Si O O O Si O O O O O O O Hf O O Hf O O O Hf Hf O Hf O Hf Hf Hf Hf O Hf O O Hf O O O Hf Hf Hf O O O O O O O O O O O O Hf Hf O Hf Hf O O O Hf O O Hf O O O O O Hf O O O O O O Hf O O Hf O O O O Hf Tl O O Ac Tl Ac O O", "tags": "00000010100110011001011100111000000101111111001101010010101110101011111111121122221111221121212211222221111222121122121111112121212212212211222211111111", "positions_angstrom": [[5.554, 1.892, 6.224], [6.562, 4.452, 5.716], [10.26, 9.547, 7.661], [0.335, 1.472, 8.78], [4.855, 10.169, 7.588], [3.696, 0.195, 5.248], [7.364, 1.057, 11.114], [0.95, 10.071, 5.334], [8.389, 8.972, 11.102], [6.982, 8.707, 7.689], [5.445, 3.518, 6.518], [10.135, 6.729, 17.077], [2.916, 1.71, 9.604], [2.313, 3.588, 6.152], [0.058, 5.784, 7.927], [3.447, 7.515, 9.696], [10.36, 8.449, 12.726], [0.138, 5.9, 6.312], [1.889, 1.726, 8.384], [5.311, 9.523, 14.246], [4.656, 7.613, 8.493], [2.055, 7.312, 8.882], [10.266, 8.006, 14.324], [7.686, 3.324, 9.473], [2.177, 0.62, 5.708], [10.296, 10.442, 8.99], [7.436, 3.523, 12.019], [3.865, 0.892, 11.732], [5.37, 2.665, 10.545], [8.821, 9.131, 5.631], [3.919, 3.954, 6.06], [5.776, 3.847, 8.108], [0.394, 7.495, 5.962], [2.238, 0.575, 7.316], [6.264, 9.827, 5.448], [3.525, 9.795, 12.003], [7.304, 8.705, 6.076], [3.864, 2.222, 10.811], [0.757, 6.376, 9.247], [9.245, 5.461, 11.967], [8.672, 0.129, 9.17], [6.923, 5.552, 10.346], [3.347, 8.88, 10.617], [2.43, 5.061, 11.136], [7.601, 5.665, 6.158], [6.919, 4.729, 8.912], [7.615, 10.167, 10.306], [5.025, 8.274, 15.265], [7.612, 5.646, 7.78], [1.001, 8.672, 15.22], [9.173, 5.46, 5.711], [10.493, 3.793, 13.593], [2.057, 3.175, 7.699], [10.387, 9.056, 6.118], [0.319, 9.804, 10.407], [5.102, 0.3, 6.104], [7.609, 5.174, 11.862], [5.566, 8.991, 8.454], [1.334, 5.017, 9.943], [9.962, 8.565, 11.173], [7.0, 2.591, 10.765], [7.103, 7.134, 5.621], [6.874, 5.853, 13.094], [1.957, 2.213, 5.285], [0.009, 5.278, 13.028], [1.336, 4.87, 5.802], [6.134, 9.608, 9.858], [10.39, 6.382, 14.219], [3.563, 6.186, 10.693], [10.317, 7.273, 10.229], [3.063, 3.559, 11.416], [4.728, 9.036, 12.769], [2.44, 10.353, 15.092], [8.35, 1.199, 19.093], [6.037, 4.377, 16.81], [1.325, 7.138, 21.22], [4.762, 6.81, 19.0], [8.294, 4.483, 18.465], [8.325, 5.773, 22.696], [10.075, 4.474, 22.325], [4.828, 1.889, 21.223], [4.828, 5.77, 22.692], [9.949, 5.492, 18.671], [9.486, 0.831, 13.547], [1.221, 8.126, 17.458], [8.379, 7.93, 17.127], [6.573, 9.722, 22.322], [6.578, 4.477, 22.323], [2.885, 9.365, 16.89], [6.519, 0.445, 18.57], [6.574, 8.25, 20.93], [1.046, 4.298, 18.264], [1.324, 1.888, 21.224], [1.332, 6.815, 19.093], [1.324, 8.578, 22.745], [8.323, 0.52, 22.699], [4.713, 8.001, 17.256], [1.513, 2.626, 17.073], [10.073, 9.724, 22.323], [3.076, 2.999, 20.938], [10.076, 3.0, 20.937], [8.322, 8.579, 22.742], [4.829, 3.33, 22.749], [1.409, 9.587, 18.905], [9.902, 9.308, 17.526], [4.75, 4.28, 18.969], [3.173, 1.441, 17.071], [4.822, 0.52, 22.695], [10.075, 8.249, 20.933], [3.075, 8.251, 20.933], [2.252, 9.976, 13.019], [8.325, 7.138, 21.218], [2.994, 5.411, 18.543], [8.905, 8.366, 15.14], [4.824, 7.138, 21.218], [3.076, 4.474, 22.325], [1.438, 1.667, 18.997], [1.326, 5.769, 22.693], [4.787, 1.604, 19.112], [4.819, 2.944, 17.436], [8.365, 7.036, 19.054], [1.567, 1.617, 15.037], [10.21, 0.452, 18.637], [4.864, 9.563, 18.551], [8.326, 3.331, 22.749], [6.554, 6.956, 17.095], [10.072, 5.721, 20.737], [2.991, 6.859, 17.118], [8.325, 1.887, 21.225], [4.307, 0.216, 14.733], [1.325, 3.327, 22.752], [3.068, 0.472, 20.738], [6.329, 1.615, 16.979], [3.075, 5.723, 20.738], [10.071, 0.471, 20.74], [3.129, 0.164, 18.641], [4.825, 8.578, 22.746], [6.572, 0.472, 20.738], [6.498, 5.436, 18.513], [7.283, 9.577, 17.342], [1.322, 0.519, 22.697], [6.577, 5.722, 20.735], [6.578, 3.0, 20.936], [3.074, 9.725, 22.323], [7.873, 4.515, 15.112], [1.539, 5.537, 12.4], [6.781, 10.035, 14.129], [0.674, 1.755, 12.708], [4.623, 6.062, 13.886], [8.283, 0.62, 15.406], [10.235, 1.649, 17.03], [3.117, 4.005, 16.942]]}, "structure_after_r2SCAN": {"cell_angstrom": [10.5, 10.5, 28.0], "elements": "O O O O O O O O O O Si O O Si O Si O Si Si Si O O Si O Si Si O O O O O O O O O Si Si Si Si O O O O Si Si Si Si O O O O O O Si O Si Si Si O Si Si O O O Si O O O O O O O Hf O O Hf O O O Hf Hf O Hf O Hf Hf Hf Hf O Hf O O Hf O O O Hf Hf Hf O O O O O O O O O O O O Hf Hf O Hf Hf O O O Hf O O Hf O O O O O Hf O O O O O O Hf O O Hf O O O O Hf Tl O O Ac Tl Ac O O", "tags": "00000010100110011001011100111000000101111111001101010010101110101011111111121122221111221121212211222221111222121122121111112121212212212211222211111111", "positions_angstrom": [[5.554, 1.892, 6.224], [6.562, 4.452, 5.716], [10.26, 9.547, 7.661], [0.335, 1.472, 8.78], [4.855, 10.169, 7.588], [3.696, 0.195, 5.248], [7.396, 1.044, 11.106], [0.95, 10.071, 5.334], [8.409, 8.921, 11.05], [6.982, 8.707, 7.689], [5.445, 3.518, 6.518], [10.19, 6.298, 16.801], [2.903, 1.65, 9.602], [2.313, 3.588, 6.152], [0.058, 5.784, 7.927], [3.445, 7.482, 9.642], [10.434, 8.228, 12.603], [0.138, 5.9, 6.312], [1.889, 1.726, 8.384], [5.387, 9.211, 14.009], [4.656, 7.613, 8.493], [2.077, 7.256, 8.809], [10.315, 7.749, 14.161], [7.706, 3.327, 9.457], [2.177, 0.62, 5.708], [10.296, 10.442, 8.99], [7.33, 3.514, 11.986], [3.88, 0.808, 11.699], [5.388, 2.548, 10.435], [8.821, 9.131, 5.631], [3.919, 3.954, 6.06], [5.776, 3.847, 8.108], [0.394, 7.495, 5.962], [2.238, 0.575, 7.316], [6.264, 9.827, 5.448], [3.552, 9.682, 11.892], [7.304, 8.705, 6.076], [3.895, 2.142, 10.78], [0.794, 6.335, 9.223], [9.286, 5.32, 11.774], [8.677, 0.135, 9.17], [6.893, 5.548, 10.327], [3.306, 8.89, 10.461], [2.484, 5.0, 11.072], [7.601, 5.665, 6.158], [6.919, 4.729, 8.912], [7.629, 10.143, 10.311], [5.146, 7.933, 15.007], [7.612, 5.646, 7.78], [1.057, 8.373, 15.059], [9.173, 5.46, 5.711], [10.496, 3.572, 13.333], [2.057, 3.175, 7.699], [10.387, 9.056, 6.118], [0.333, 9.775, 10.382], [5.102, 0.3, 6.104], [7.639, 5.145, 11.8], [5.566, 8.991, 8.454], [1.393, 4.964, 9.875], [9.977, 8.51, 11.107], [7.002, 2.559, 10.722], [7.103, 7.134, 5.621], [7.013, 5.861, 13.063], [1.957, 2.213, 5.285], [0.028, 5.078, 12.854], [1.336, 4.87, 5.802], [6.143, 9.61, 9.85], [10.37, 6.128, 14.075], [3.581, 6.164, 10.645], [10.328, 7.242, 10.144], [3.144, 3.513, 11.35], [4.731, 8.802, 12.544], [2.516, 10.09, 14.962], [8.421, 0.744, 18.816], [6.073, 3.938, 16.513], [1.394, 6.621, 20.937], [4.824, 6.338, 18.716], [8.364, 4.021, 18.111], [8.393, 5.256, 22.413], [10.144, 3.956, 22.042], [4.896, 1.372, 20.94], [4.896, 5.253, 22.409], [10.002, 5.045, 18.376], [9.661, 0.436, 13.278], [1.292, 7.682, 17.2], [8.422, 7.496, 16.864], [6.642, 9.205, 22.039], [6.646, 3.96, 22.04], [2.995, 8.902, 16.653], [6.586, -0.004, 18.287], [6.642, 7.732, 20.647], [1.089, 3.858, 17.974], [1.393, 1.37, 20.941], [1.406, 6.341, 18.811], [1.392, 8.061, 22.462], [8.392, 0.003, 22.416], [4.784, 7.569, 16.987], [1.559, 2.196, 16.811], [10.142, 9.207, 22.04], [3.145, 2.482, 20.656], [10.144, 2.482, 20.654], [8.391, 8.062, 22.459], [4.897, 2.812, 22.466], [1.494, 9.126, 18.636], [9.935, 8.805, 17.385], [4.837, 3.808, 18.695], [3.2, 0.952, 16.774], [4.89, 0.003, 22.412], [10.144, 7.732, 20.65], [3.144, 7.734, 20.65], [2.284, 9.781, 12.899], [8.393, 6.62, 20.935], [3.069, 4.957, 18.257], [8.947, 8.115, 14.944], [4.893, 6.621, 20.935], [3.145, 3.956, 22.042], [1.514, 1.201, 18.735], [1.394, 5.252, 22.41], [4.836, 1.137, 18.825], [4.882, 2.494, 17.151], [8.404, 6.54, 18.78], [1.672, 1.381, 14.816], [10.28, -0.016, 18.377], [4.947, 9.099, 18.301], [8.395, 2.813, 22.466], [6.61, 6.499, 16.807], [10.141, 5.204, 20.454], [3.073, 6.398, 16.832], [8.394, 1.37, 20.942], [4.383, -0.123, 14.56], [1.393, 2.81, 22.469], [3.136, -0.046, 20.455], [6.385, 1.17, 16.71], [3.144, 5.205, 20.456], [10.139, -0.046, 20.456], [3.209, -0.304, 18.373], [4.893, 8.061, 22.463], [6.641, -0.045, 20.456], [6.568, 4.973, 18.22], [7.329, 9.134, 17.071], [1.391, 0.002, 22.414], [6.645, 5.205, 20.452], [6.646, 2.483, 20.652], [3.142, 9.208, 22.04], [7.999, 4.211, 14.934], [1.569, 5.436, 12.32], [6.834, 9.748, 13.792], [0.803, 1.522, 12.484], [4.74, 5.766, 13.711], [8.381, 0.238, 15.142], [10.333, 1.133, 16.749], [3.182, 3.544, 16.695]]}, "run_times": ["melt and quench of 2 cells with the learned potential PET-MAD, 64 runs (152 atoms): 2,760 to 8,044 s each on 4 vCPUs (AMD EPYC).", "r²SCAN relaxation, 127 runs (152 atoms): 263 to 1,882 s each on 16 vCPUs (AMD EPYC, Intel Xeon).", "HSE06 single point, 4 runs (152 atoms): 665 to 1,235 s each on 16 vCPUs (AMD EPYC, Intel Xeon)."]}